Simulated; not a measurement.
{"formula": "La2ZnAl", "space_group": "Fm-3m", "property": "relaxed structure and formation energy", "method": {"name": "r²SCAN", "program": "dft", "known_error": "On alloys and other crystals with few anions or none in our tests, it missed measured formation enthalpies by 0.05 eV per atom and volumes by 1.5% on average. Its competing phases and elements may have used any of our builds. Put on one zero, their energies agreed within 0.13 meV per atom in nine of ten, but about one magnetic run in fifty ended in another state."}, "notes": ["A learned potential took the relaxation's first steps, and DFT finished it. No distortion of lower symmetry was looked for, except any that an order of spins or orbitals brings, so the crystal may be unstable against one.", "The hull is built from a list of measured and predicted phases of these elements, in the same method. Most of those were relaxed by a learned potential and then loosely by DFT, which in a few left the potential's cell as it was.", "The states at the Fermi level are averaged over about 0.1 eV.", "The formation energy is relative to double hcp La, hcp Zn and fcc Al."], "structure": {"cell": {"a": 7.592}, "sites": [["La", "8c", 0.25, 0.25, 0.25], ["Zn", "4a", 0, 0, 0], ["Al", "4b", 0.5, 0.5, 0.5]], "relaxed_in": "r²SCAN", "before_relaxation": {"source": "a calculated one from the Alexandria database", "space_group": "Fm-3m", "cell": {"a": 7.577}, "sites": [["La", "8c", 0.25, 0.25, 0.25], ["Zn", "4a", 0, 0, 0], ["Al", "4b", 0.5, 0.5, 0.5]]}}, "values": {"formation_energy_eV_per_atom": -0.354, "energy_above_hull_meV_per_atom": 43, "cohesive_energy_eV_per_atom": 3.59, "band_gap_eV": 0.0, "states_at_fermi_level_per_eV_per_atom": 0.97, "unenhanced_sommerfeld_coefficient_mJ_per_K2_per_mol_of_atoms": 2.28, "density_g_per_cm3": 5.62, "volume_Å3_per_atom": 27.35, "magnetic_order": "none", "dimensions_of_bonding": 3, "is_polar": false, "nearest_neighbours_Å": {"La–Al": 3.29, "La–Zn": 3.29}, "neighbours": {"La": "4 Al at 3.29 Å, 4 Zn at 3.29 Å and 6 La at 3.80 Å", "Zn": "8 La at 3.29 Å [cube]", "Al": "8 La at 3.29 Å [cube]"}, "shortest_distances_of_other_pairs_Å": {"Zn–Al": 3.8}, "lowest_mixture_of_other_formulas": [{"formula": "LaAl", "space_group": "Cmcm", "share_of_atoms": 0.5, "formation_energy_eV_per_atom": -0.466, "structure_is_from": "the Materials Project"}, {"formula": "LaZn", "space_group": "Pm-3m", "share_of_atoms": 0.5, "formation_energy_eV_per_atom": -0.329, "structure_is_from": "the Materials Project"}], "energy_above_that_mixture_meV_per_atom": 43}, "notes_on_the_results": {"notes": ["Another structure of this formula, one from the Materials Project in space group P4/mmm, lies 1 meV per atom above the crystal, which counts as a tie, and has nearly the same volume.", "The relaxed crystal is itself among the listed phases, one built by analogy with a form of Pm₂ZnAl.", "No lower state came from starting with parallel or opposed spins."]}, "run_times": {"relaxation_and_ground_state": ["The learned potential PET-MAD, first guess at the structure, which DFT may not use (4 atoms): 10 s on 4 vCPUs (AMD EPYC).", "r²SCAN single point, 11 runs: from 3 s (4 atoms, 7×7×7 k-mesh, light settings) to 13 s (8 atoms, 216 k-points, spin-polarised, light settings) on 4 vCPUs (AMD EPYC), summing to 66 s.", "r²SCAN relaxation, 2 runs (4 atoms, 4 steps): 5 s (7×7×7 k-mesh) and 10 s (2,000 k-points) on 4 vCPUs (AMD EPYC).", "r²SCAN single point with band energies (4 atoms, 432 k-points, bands at 72 k-points): 5 s on 4 vCPUs (AMD EPYC).", "Together these used 6.4 vCPU-minutes."]}}